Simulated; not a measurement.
{"formula": "C18H15FO", "space_group": "Pc", "property": "Bader charges", "method": {"name": "r²SCAN+rVV10, with Bader's analysis of the density", "program": "our DFT code", "known_error": "In our tests on over 100 crystals, our DFT code's and VASP's mean charges of an element differed by 0.01 e in the median, and by about 0.3 e at most, in perchlorates, where our DFT code's match a calculation with all the electrons."}, "notes": ["Sites are numbered by element in the order of the structure's list, and are given only where an element's atoms differ by 0.05 e or more.", "A Bader charge is not an oxidation state: in a salt it's usually smaller, and in an alloy it also counts how the atoms share the space.", "Our own script averages the atoms' charges, and gives any maximum of the density on a bond between two like atoms of a non-metal or metalloid to those atoms.", "The remaining notes are on the crystal's structure and ground state.", "In a crystal of molecules, the gap in r²SCAN+rVV10 was typically 35 to 45% narrower than by G₀W₀ in our tests."], "values": {"mean_charges_e": {"C": 0.05, "H": 0.06, "O": -1.06, "F": -0.68}, "charges_of_unlike_sites_e": {"C1": -0.03, "C2": 0.07, "C3": -0.03, "C4": -0.23, "C5": -0.14, "C6": -0.04, "C7": 0.46, "C8": -0.04, "C9": 0.6, "C10": -0.06, "C11": 0.53, "C12": -0.01, "C13": -0.04, "C14": -0.06, "C15": -0.04, "C16": -0.04, "C17": -0.04, "C18": -0.04, "H1": 0.08, "H2": 0.08, "H3": 0.03, "H4": 0.07, "H5": 0.07, "H6": 0.03, "H7": 0.06, "H8": 0.06, "H9": 0.07, "H10": 0.06, "H11": 0.08, "H12": 0.09, "H13": 0.05, "H14": 0.05, "H15": 0.05}, "mean_basin_volumes_Å3": {"C": 10.5, "H": 6.4, "O": 13.8, "F": 14.5}}, "structure": {"cell": {"a": 5.565, "b": 8.823, "c": 13.222, "beta": 100.02}, "sites": [["C", "2a", 0, 0.0185, 0], ["C", "2a", 0.0263, 0.1988, 0.3909], ["C", "2a", 0.111, 0.0558, 0.428], ["C", "2a", 0.1378, 0.2747, 0.3164], ["C", "2a", 0.2298, 0.3404, 0.2524], ["C", "2a", 0.2621, 0.3071, 0.688], ["C", "2a", 0.2941, 0.44, -0.0027], ["C", "2a", 0.3306, 0.1609, 0.7201], ["C", "2a", 0.3409, 0.4136, 0.1734], ["C", "2a", 0.4289, 0.4263, 0.7063], ["C", "2a", 0.5436, 0.316, 0.1405], ["C", "2a", 0.5481, 0.3696, 0.0319], ["C", "2a", 0.5666, 0.1318, 0.771], ["C", "2a", 0.6668, 0.396, 0.7556], ["C", "2a", 0.7343, 0.2495, 0.7878], ["C", "2a", 0.7214, 0.1907, 0.5007], ["C", "2a", 0.8058, 0.0488, 0.5366], ["C", "2a", 0.8298, 0.2656, 0.4282], ["H", "2a", 0.0666, 0.1284, 0.029], ["H", "2a", 0.0788, 0.3293, 0.6477], ["H", "2a", 0.1884, 0.3857, 0.9298], ["H", "2a", 0.1998, 0.0692, 0.7047], ["H", "2a", 0.2643, 0.0049, 0.4001], ["H", "2a", 0.3064, 0.4389, 0.4816], ["H", "2a", 0.5849, 0.2741, 0.9846], ["H", "2a", 0.5706, 0.2425, 0.5301], ["H", "2a", 0.6202, 0.0177, 0.796], ["H", "2a", 0.6947, 0.4519, 0.0327], ["H", "2a", 0.7192, 0.32, 0.1916], ["H", "2a", 0.7201, 0.0085, 0.0932], ["H", "2a", 0.7643, 0.3761, 0.4003], ["H", "2a", 0.8033, 0.4848, 0.7686], ["H", "2a", 0.9197, 0.2271, 0.8255], ["O", "2a", 0.1621, 0.4178, 0.0805], ["F", "2a", 0.4642, 0.1652, 0.1385]], "relaxed_in": "r²SCAN+rVV10", "starting_structure": "a measured one from the Crystallography Open Database"}, "ground_state": {"method": "r²SCAN+rVV10", "program": "our DFT code", "energy_above_hull_meV_per_atom": 247, "magnetic_order": "none"}, "notes_on_the_results": {"notes": ["The remaining notes are on the crystal's structure and ground state.", "Its volume ends 5% smaller than in the measured structure from which it began. The calculation leaves out thermal and zero-point expansion."]}, "run_times": {"this_property": ["Our DFT code, r²SCAN+rVV10 single point with Bader charges (70 atoms, 72 k-points): 64 s on 16 vCPUs (AMD EPYC)."]}}